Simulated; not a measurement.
{"formula": "Fr2RbYBr6", "space_group": "Fm-3m", "property": "refractive index and optical absorption", "method": {"name": "r²SCAN+rVV10 by independent particles, moved to HSE06's gap, without excitons, local fields, phonons or spin–orbit coupling", "program": "dft", "known_error": "In our tests on 54 crystals with direct gaps over 1.2 eV, it missed the refractive index measured below the gap by 3% on average, while Abbe numbers were about a quarter too high, and absorption near the edge was often only half the measured."}, "notes": ["The onsets rest on HSE06's gap, which is too narrow in such halides, and leave out excitons, which lower a real edge and so take back part of that error. In our tests on five, that gap lay from 1.5 eV under the measured edge of absorption to 0.3 above it.", "The remaining notes are on the crystal's structure and ground state.", "Nearly all the compounds of Fr from which the hull is built are copies of like elements' compounds, so a missing competing phase is likelier than usual.", "The gap of a halide in r²SCAN+rVV10 is typically 25 to 35% too narrow, by our tests."], "caution": "Some of these results are doubtful; see the notes after them.", "structure": {"cell": {"a": 11.885}, "sites": [["Fr", "8c", 0.25, 0.25, 0.25], ["Rb", "4a", 0, 0, 0], ["Y", "4b", 0.5, 0.5, 0.5], ["Br", "24e", 0.2673, 0, 0]], "relaxed_in": "r²SCAN+rVV10", "starting_structure": "a guess, made by putting other elements into another crystal's structure, with its cell estimated from like compounds, by learned potentials and a fit to DFT's volumes"}, "values": {"refractive_index_at_long_wavelengths": 1.71, "electronic_permittivity": 2.93, "refractive_index_at_589_nm": 1.74, "abbe_number": 32, "onset_of_direct_absorption_at_1_per_μm_eV": 5.5, "onset_above_band_gap_eV": 0.23, "onset_of_direct_absorption_at_10_per_μm_eV": 5.74, "direct_absorption_at_589_nm_per_μm": 0, "efficiency_of_an_ideal_solar_cell_0.5_μm_thick_by_direct_absorption_percent": 0.0}, "ground_state": {"method": "r²SCAN+rVV10", "program": "dft", "energy_above_hull_meV_per_atom": 31, "magnetic_order": "none"}, "notes_on_the_results": {"notes": ["Every transition is moved up by 0.57 eV, which makes the least direct gap 5.27 eV, as in HSE06. That is also its band gap.", "The transition across r²SCAN+rVV10's least direct gap, at Γ, is forbidden or nearly so: its Kane energy 2|p|²/m is under 0.01 eV. The first transition at that point whose mean Kane energy is 1 eV or more lies 0.21 eV higher.", "Up to 12 eV, the mean ε₂, smoothed by 0.1 eV, has 5 peaks, of which the lowest in energy and the most prominent are 4.5 at 6.1 eV, 4.4 at 8.1 eV, 4.3 at 9.0 eV and 2.6 at 10.0 eV.", "Spin–orbit coupling, which is left out, narrows the least direct gap by 0.10 eV, and may move the onsets by as much."]}, "run_times": {"this_property": ["HSE06 single point with band energies (10 atoms, 16 k-points, bands at 2 k-points): 15 s on 16 vCPUs (Intel Xeon).", "r²SCAN+rVV10 single point with independent-particle optics, 2 runs (10 atoms, 4×4×4 k-mesh): 27 s (1 k-point for the optics, 42 empty bands) and 3.3 min (75 empty bands, k·p interpolation between the k-points) on 4 vCPUs (Intel Xeon).", "Together these used 19 vCPU-minutes."]}}